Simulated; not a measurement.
{"formula": "Cs2UO2Br4", "space_group": "P2_1/c", "property": "lattice thermal conductivity", "of": {"temperature_K": 300}, "method": {"name": "the phonons' Boltzmann equation with three-phonon, four-phonon and isotope scattering, and wave-like tunnelling between branches, on forces from r²SCAN+rVV10", "program": "The DFT code, and phono3py 4.13, with our own scripts for the force constants, the four-phonon rates and the isotopes' scattering", "known_error": "In our test of r²SCAN near 300 K on 7 crystals with such strongly damped phonons, it was typically a factor of 1.4 from the measured value, and mostly too low. Our first tests had four-phonon rates from the quartic constants alone. With this record's method, on r²SCAN's or r²SCAN+rVV10's forces from the DFT code, 68 crystals' conductivities near 300 K lay a median of 12% above their measured values, and missed them by a factor of 1.3 on average. Most of those have no molecular ion."}, "notes": ["The conductivity is a mean over directions, for the perfect lattice as it is at 0 K, whether or not that survives to this temperature.", "The force constants were fitted to the forces in 78 randomly displaced supercells, with Born charges found by perturbation theory with r²SCAN.", "The strongest bonds set the cubic forces' share, which says little of a loosely held atom.", "The carriers' medians are weighted by the heat that each mode carries, and that of the free path needn't be the product of the other two. These medians follow whichever modes still carry the heat, so more scattering can raise them.", "Branches are counted from the lowest at each wavevector.", "The phonons' mesh has 441 wavevectors, and a listed mode's share of the heat is that of all its equivalent wavevectors together. The modes nearest Γ also stand for the longer waves that the mesh misses, so their shares, and those of the lowest frequencies, depend on the mesh.", "Tunnelling between branches is in the conductivity, and is left out of the shares of the heat and of the medians.", "An element's sites are numbered in the order in which the structure lists them.", "Wavevectors q are in the reciprocal axes of the conventional cell.", "The vibrations are calculated without spin–orbit coupling, which can shift them with such heavy atoms.", "The remaining notes are on the crystal's structure and ground state.", "Where empty 5f levels set the gap, that in r²SCAN+rVV10 can be far narrower than a hybrid functional's, and we haven't tested it against measurement.", "With spin–orbit coupling a gap in r²SCAN+rVV10 is usually too narrow, so it needn't be nearer the real one than the gap without."], "caution": "Some of these results are doubtful; see the notes after them.", "structure": {"cell": {"a": 6.372, "b": 9.68, "c": 9.862, "beta": 104.24}, "sites": [["Cs", "4e", 0.3258, 0.1186, 0.6628], ["U", "2a", 0, 0, 0], ["O", "4e", 0.2134, 0.1002, 0.963], ["Br", "4e", 0.1571, 0.0602, 0.2869], ["Br", "4e", 0.2576, 0.7404, 0.5279]], "relaxed_in": "r²SCAN+rVV10", "starting_structure": "a measured one from the Crystallography Open Database"}, "values": {"conductivity_W_per_m_K": 0.29, "conductivity_by_axis_W_per_m_K": {"a": 0.26, "b": 0.27, "c": 0.32}, "principal_conductivities_W_per_m_K": [0.25, 0.27, 0.35], "isotopically_pure_conductivity_W_per_m_K": 0.29, "conductivity_in_100_nm_grains_W_per_m_K": 0.27, "conductivity_by_axis_within_one_100_nm_grain_W_per_m_K": {"a": 0.24, "b": 0.25, "c": 0.3}, "frequency_below_which_heat_is_carried_in_100_nm_grains_cm-1": {"50%": 22, "90%": 84}, "percent_of_heat_by_the_lowest_three_branches_in_100_nm_grains": 60, "lattice_thermal_diffusivity_mm2_per_s": 0.25, "isochoric_heat_capacity_MJ_per_m3_K": 1.16, "heat_carriers": {"median_free_path_nm": 5.5, "median_speed_km_per_s": 1.0, "median_lifetime_ps": 4.4, "percent_of_heat_capacity_that_carries_half_the_heat": 1.2}, "frequency_below_which_heat_is_carried_cm-1": {"50%": 20, "90%": 77}, "percent_of_heat_by_frequency_cm-1": {"0 to 20": 50, "20 to 40": 27, "40 to 60": 8, "60 to 80": 5, "80 to 100": 1, "100 to 120": 0, "120 to 140": 0, "140 to 160": 1, "160 to 180": 3, "over 180": 4}, "percent_of_heat_by_branch": {"1": 22, "2": 20, "3": 22, "4": 5, "5": 3, "6": 2, "7 to 54": 27}, "modes_that_carry_the_most_heat": [{"branch": 3, "at": "q = (0, 1/7, 1/7)", "equivalent_wavevectors": 4, "frequency_cm-1": 16, "speed_km_per_s": 2.3, "lifetime_ps": 11, "percent_of_heat": 2.7}, {"branch": 3, "at": "q = (1/9, 0, 0)", "equivalent_wavevectors": 2, "frequency_cm-1": 13, "speed_km_per_s": 2.1, "lifetime_ps": 16, "percent_of_heat": 2.3}, {"branch": 3, "at": "q = (0, 0, 1/7)", "equivalent_wavevectors": 2, "frequency_cm-1": 13, "speed_km_per_s": 2.5, "lifetime_ps": 13, "percent_of_heat": 2.1}, {"branch": 2, "at": "q = (0, 1/7, 0)", "equivalent_wavevectors": 2, "frequency_cm-1": 6, "speed_km_per_s": 1.3, "lifetime_ps": 47, "percent_of_heat": 2.1}, {"branch": 2, "at": "q = (0, 0, 1/7)", "equivalent_wavevectors": 2, "frequency_cm-1": 6, "speed_km_per_s": 1.3, "lifetime_ps": 45, "percent_of_heat": 1.9}, {"branch": 3, "at": "q = (1/9, 1/7, 0)", "equivalent_wavevectors": 4, "frequency_cm-1": 16, "speed_km_per_s": 2.0, "lifetime_ps": 9.4, "percent_of_heat": 1.9}, {"branch": 1, "at": "q = (0, 1/7, 0)", "equivalent_wavevectors": 2, "frequency_cm-1": 5, "speed_km_per_s": 0.97, "lifetime_ps": 66, "percent_of_heat": 1.7}, {"branch": 3, "at": "q = (1/9, 1/7, −1/7)", "equivalent_wavevectors": 4, "frequency_cm-1": 17, "speed_km_per_s": 2.0, "lifetime_ps": 7.8, "percent_of_heat": 1.5}], "heat_capacity_weighted_anharmonic_linewidth_percent_of_frequency": 4.8, "cubic_forces_at_classical_thermal_displacements_percent_of_harmonic": 20, "four_phonon_percent_of_heat_carrying_phonons_scattering": 12, "tunnelling_percent_of_conductivity": 31}, "ground_state": {"method": "r²SCAN+rVV10", "program": "dft", "energy_above_hull_meV_per_atom": 0, "magnetic_order": "none"}, "notes_on_the_results": {"notes": ["The isotopes' scattering is by Tamura's formula, with each atom's density of modes from our own sum over 18,518 wavevectors, in place of phono3py's widths.", "The four-phonon rates are our own sum of the golden rule. Beside the quartic constants, their amplitude has the cubic ones in second order, which cancel much of the quartic term where stiff bonds swing.", "Resonances, which the three-phonon rates already count, are subtracted from the four-phonon ones, and a rate that then falls below zero is set to zero.", "The direction of the lowest principal value lies 20° from a.", "The conductivity would be 10% higher without four-phonon scattering, and unchanged in the relaxation-time approximation.", "Our own correction for the longest sound waves, which phono3py's mesh samples poorly, gives 9% of the conductivity.", "The grains' walls are taken to scatter every phonon. The conductivity in grains includes 0.09 W/(m K) of tunnelling, which was calculated again with the walls' scattering added to the modes' widths. The values by axis within one grain include tunnelling.", "Tunnelling isn't calculated again for the mean values without four-phonon scattering and with one isotope of each element, but is held at 0.09 W/(m K).", "By the fitted force constants, the lowest optical mode at Γ is 29 cm⁻¹, with 35% of its kinetic energy on Br (18% on Br2 and 17% on Br1), 31% on U and 30% on Cs; and the lowest mode of the waves that double the cell, at q = (0, 1/2, 0), is 18 cm⁻¹, moving the atoms mostly along a, with 41% of its kinetic energy on Br (22% on Br2 and 19% on Br1), 32% on Cs and 23% on U. Under 40 cm⁻¹ the fit can be off by tens of cm⁻¹, and can hide a weak instability. A mode can be low because its atoms are heavy, so these shares needn't show which atom is held most loosely.", "At 300 K its phonons are strongly damped. Heat then also shifts their frequencies, which is left out, and can change the value by a third or more.", "A separate calculation of its harmonic spectrum, by frozen waves, found no imaginary mode at its own wavevectors."]}, "run_times": {"this_property": ["Drawing of randomly displaced supercells: 2 s on 4 vCPUs (Intel Xeon).", "r²SCAN+rVV10 single point, 45 runs: from 8 s (54 atoms, 2 k-points) to 46 s (90 atoms, 4 k-points) on 16 vCPUs, summing to 13 min.", "r²SCAN+rVV10 single point, 28 runs: from 22 s (54 atoms, 2 k-points) to 3.4 min (54 atoms, 4 k-points) on 4 vCPUs, summing to 27 min.", "r²SCAN+rVV10 single point, 9 runs (4 k-points): from 3 s (72 atoms) to 3 s (90 atoms) on one H100 GPU, summing to 30 s.", "r²SCAN DFPT permittivity and Born charges with their ground state (18 atoms, 36 k-points, 4×4×4 k-mesh for the field's response in a reduced basis): 3.5 min on 16 vCPUs (AMD EPYC).", "phono3py and our own script, phonon Boltzmann transport with three-phonon scattering and randomly sampled four-phonon processes, after a fit of force constants to given forces (18 atoms, 441 three-phonon q-points): 16 min on 16 vCPUs (AMD EPYC).", "Together these used 10 vCPU-hours and 30 s of an H100."]}}